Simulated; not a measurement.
{"formula": "CaBeB14", "space_group": "Imma", "property": "refractive index and optical absorption", "method": {"name": "r²SCAN by independent particles, moved to HSE06's gap, without excitons, local fields, phonons or spin–orbit coupling", "program": "dft", "known_error": "In our tests on 54 crystals with direct gaps over 1.2 eV, it missed the refractive index measured below the gap by 3% on average, while Abbe numbers were about a quarter too high, and absorption near the edge was often only half the measured."}, "notes": ["The onsets share the error of HSE06's gap. In our tests on 150 semiconductors to which it gave 1 to 4 eV, HSE06 missed the measured gap by 0.3 eV on average, and was up to about 1 eV too narrow in ionic ones.", "Coordinates of k are in the reciprocal axes of the conventional cell."], "caution": "Some of these results are doubtful; see the notes after them.", "values": {"refractive_index_at_long_wavelengths": 2.94, "electronic_permittivity": 8.65, "refractive_index_at_589_nm": 3.12, "refractive_index_at_589_nm_by_polarisation": {"along a": 3.15, "along b": 3.07, "along c": 3.15}, "birefringence_at_long_wavelengths": 0.059, "birefringence_at_589_nm": 0.074, "abbe_number": null, "onset_of_direct_absorption_at_1_per_μm_eV": 2.77, "onset_above_band_gap_eV": 1.35, "onset_of_direct_absorption_at_10_per_μm_eV": 3.33, "direct_absorption_at_589_nm_per_μm": 0.0082, "efficiency_of_an_ideal_solar_cell_0.5_μm_thick_by_direct_absorption_percent": 4.3}, "structure": {"cell": {"a": 5.749, "b": 10.359, "c": 8.231}, "sites": [["Ca", "4e", 0, 0.25, 0.641], ["Be", "4c", 0.25, 0.25, 0.25], ["B", "8h", 0, 0.0896, 0.1678], ["B", "8h", 0, 0.1554, 0.3647], ["B", "8h", 0, 0.1655, 0.9684], ["B", "16j", 0.1615, 0.0581, 0.8396], ["B", "16j", 0.2463, 0.0806, 0.4529]], "relaxed_in": "r²SCAN", "starting_structure": "a calculated one from the Alexandria database"}, "ground_state": {"method": "r²SCAN", "program": "dft", "energy_above_hull_meV_per_atom": 1, "magnetic_order": "none"}, "notes_on_the_results": {"notes": ["Every transition is moved up by 0.53 eV, which makes the least direct gap 1.97 eV, as in HSE06. The band gap in HSE06 is 1.42 eV, and without phonons nothing is absorbed between the two.", "The transition across r²SCAN's least direct gap, at the zone-boundary point k = (0.5, 0, 0.5), is forbidden or nearly so: its Kane energy 2|p|²/m is under 0.01 eV. The first transition at that point whose mean Kane energy is 1 eV or more lies 2.29 eV higher.", "Direct absorption that is under 1 per μm, but can still matter in a thick piece, begins at the least direct gap of 1.97 eV.", "Some polarisation reaches 1 per μm at 2.65 eV, and at 3.01 eV all of them do, a spread of 0.36 eV. By axis, it is first reached at 2.65 eV along a, 2.76 eV along b and 3.01 eV along c.", "Up to 9 eV, the mean ε₂, smoothed by 0.1 eV, has a peak of 15 at 6.7 eV.", "Light of 589 nm lies above the direct gap, so the index there is the real part of a complex one, which we haven't tested and which can change fast with the wavelength. The mean index rises by 0.1711 from 656 to 486 nm, for an Abbe number of 12.4, which doesn't count, since the crystal absorbs at or near those wavelengths.", "Sunlight (AM1.5G) offers 32.2 mA/cm² above the band gap of 1.42 eV, of which a film 500 nm thick on a mirror, with no reflection at its front, absorbs 4.4 by direct transitions. With only the radiative loss of a perfect absorber with that gap, a film's efficiency would be 4.3%. With so indirect a gap a real film also absorbs with a phonon's help, as silicon does, and could be far more efficient.", "The remaining notes are on the crystal's structure and ground state.", "At its size, the gap in r²SCAN is typically 20 to 40% too narrow, by our tests, and can be under half the real one."]}, "run_times": {"this_property": ["HSE06 single point with band energies (32 atoms, 75 k-points, bands at 4 k-points): 34 s on 16 vCPUs (Intel Xeon).", "r²SCAN single point with independent-particle optics (32 atoms, 144 k-points, 72-point k-mesh for the optics, 132 bands, k·p interpolation between the k-points): 16 s on 16 vCPUs (AMD EPYC).", "r²SCAN single point with independent-particle optics (32 atoms, 144 k-points, 1 k-point for the optics, 48 empty bands): 13 s on 16 vCPUs (Intel Xeon).", "Together these used 17 vCPU-minutes."]}}